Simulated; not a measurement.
{"formula": "Li3CaZn8", "space_group": "P3m1", "property": "Bader charges", "method": {"name": "r²SCAN, with Bader's analysis of the density", "program": "our DFT code", "known_error": "In our tests on over 100 crystals, our DFT code's and VASP's mean charges of an element differed by 0.01 e in the median, and by about 0.3 e at most, in perchlorates, where our DFT code's match a calculation with all the electrons."}, "notes": ["Sites are numbered by element in the order of the structure's list, and are given only where an element's atoms differ by 0.05 e or more.", "A Bader charge is not an oxidation state: in a salt it's usually smaller, and in an alloy it also counts how the atoms share the space.", "Our own script averages the atoms' charges, and gives any maximum of the density on a bond between two like atoms of a non-metal or metalloid to those atoms.", "Electrons between the atoms, as in an electride, count as an atom's unless the density has a maximum there."], "values": {"mean_charges_e": {"Li": 0.87, "Ca": 1.3, "Zn": -0.49}, "charges_of_unlike_sites_e": {"Zn1": -0.46, "Zn2": -0.67, "Zn3": -0.46, "Zn4": -0.47}, "mean_basin_volumes_Å3": {"Li": 4.0, "Ca": 13.8, "Zn": 21.4}}, "structure": {"cell": {"a": 5.173, "c": 8.517}, "sites": [["Li", "1a", 0, 0, 0], ["Li", "1a", 0, 0, 0.3574], ["Li", "1b", "1/3", "2/3", 0.4727], ["Ca", "1b", "1/3", "2/3", 0.8553], ["Zn", "1c", "2/3", "1/3", 0.4166], ["Zn", "1c", "2/3", "1/3", 0.9213], ["Zn", "3d", 0.498, 0.502, 0.1729], ["Zn", "3d", 0.8362, 0.1638, 0.657]], "relaxed_in": "r²SCAN", "starting_structure": "a calculated one from the Alexandria database"}, "ground_state": {"method": "r²SCAN", "program": "our DFT code", "energy_above_hull_meV_per_atom": 32, "magnetic_order": "none"}, "run_times": {"this_property": ["Our DFT code, r²SCAN single point with Bader charges (12 atoms, 576 k-points): 63 s on 4 vCPUs (Intel Xeon)."]}}